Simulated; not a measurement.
{"material": "amorphous SiO₂/largely crystalline HfO₂ with an oxide layer of 50% P and 50% Yb, at 3.6×10¹⁴ cations/cm²", "family": "thinner and thicker dipole layers between amorphous silica and largely crystalline hafnia", "design": {"dopant": "P", "codopant": "Yb", "share": 50, "cations": 4}, "added_cations_1e14_per_cm2": {"P": 1.81, "Yb": 1.81}, "method": "Learned potentials made this structure. NEP89 quenched the two films, and PET-MAD relaxed them, and then, with every mass set to 25 u, melted the middle of the stack at 5000 K, held it at 3200 K for 4.5 ps, cooled it to 1400 K in 9 ps and then to 100 K, and relaxed it. r²SCAN in VASP at 420 eV (PAW, Γ point, dipole correction) then relaxed it for up to 12 steps, towards 0.12 eV/Å. Atoms tagged 0 stayed where the potentials put them, and those tagged 2 moved as one body. A threshold shift is the vacuum step of a blank, which is the same stack with a layer of HfO₂, less this stack's. The learned potential is poor for open 4f shells, so it melted Lu in place of Yb, and only the DFT relaxation tells the two apart. There Yb is trivalent, with its 4f electrons held in the core, so their levels are left out of the gap. In trials with P alone, at eight cations a cell, no chain of bonds joined the silica to the hafnia in 3 of 16 cells. The shift of such a cell is that of two separate faces with the oxide between them, and not of a bonded gate stack. Our DFT code has no PAW file of Eu, Gd or Yb with 4f in the core, so VASP calculated these cells. The undoped ones are our DFT code's. The blank's layer has as many cations as this one. What HSE06 adds to the blank is taken from a blank with eight. No cell was tested for whether bonds still join the silica to the hafnia.", "check_against_measurements": "At this dose the method failed its check. With La, Al and Y, mean shifts from the blank were 0.165 V off, where predicting no shift gives 0.166, though the three came out in the measured order. From the stack with no layer, which wasn't the check's zero, they were 0.05 V off. The measured values were interpolated or scaled from other doses, and the other elements and quantities are unchecked at this one. No measured shift was compared for P. No measured shift was compared for Yb.", "limits": "There is no silicon channel, gate metal or fixed charge, and the layer was put at the interface by hand. The potentials have no explicit long-range electrostatics. PET-MAD's energies favour large dipoles more than r²SCAN's do, so it probably exaggerates differences between layers. The slab's free faces can set its gap. The melt's height is fixed by an assumed volume for each oxide, which the added thickness mostly repeats.", "note": "This is one small glass. Its step scatters from glass to glass by 0.6 to 1.2 V, depending on the layer, so only the mean of many is a prediction. A state's shares are of its weight inside VASP's PAW spheres, and another division would give other shares.", "zero_of_the_shifts": "The blank only adds HfO₂ to HfO₂, which should shift nothing, yet its vacuum step lies 0.21 ± 0.05 V from that of the stack with no layer, for an unknown cause. So the zero of these shifts is unsure by about that much, and those from the blank were mostly more negative than the measured ones. This layer's mean shift is negative from the blank and positive from the stack with no layer, so the calculation doesn't show which way it moves a threshold.", "threshold_shift_of_all_cells_V": {"mean": -0.205, "standard_error": 0.078, "cells": 126, "mean_from_the_stack_with_no_layer": 0.014}, "r2SCAN": {"vacuum_step_hafnia_less_silica_eV": -1.335, "slab_gap_eV": 4.382, "highest_filled_state_shares": {"O": 0.89, "Si": 0.0, "Hf": 0.11, "P": 0.0, "Yb": 0.0}, "lowest_empty_state_shares": {"O": 0.13, "Si": 0.0, "Hf": 0.86, "P": 0.0, "Yb": 0.01}, "threshold_shift_V": -0.558, "largest_force_left_eV_per_angstrom": 0.13, "dopants": {"P": {"effective_coordination_number": 3.98, "oxygen_bond_angstrom": 1.539, "share_of_its_oxygens_on_Si": 0.25, "share_of_its_oxygens_on_Hf": 0.75}, "Yb": {"effective_coordination_number": 5.57, "oxygen_bond_angstrom": 2.234, "share_of_its_oxygens_on_Si": 0.27, "share_of_its_oxygens_on_Hf": 0.82}}, "Si_O_Si_bridges": 45, "oxygens_on_one_Si": 6, "O_O_bonds": 0}, "structure_from_the_learned_potentials": {"cell_angstrom": [10.5, 10.5, 28.0], "elements": "O O O Si O Si O Si O O O Si Si O Si O Si O O Si O O O Si Si O O O Si Si O Si O Si O Si O Si O Si O O Si O Si O O O O Si O O O O O O O O O O Si O Si O Si O O O O O Si O O O O O Hf O Hf Hf Hf Hf O O O O Hf O O Hf O O Hf O O Hf O O Hf O O O Hf O O O O Hf O Hf Hf O O O Hf O Hf O Hf O Hf O O Hf O O O O O O O O O O Hf Hf O Hf O Hf O O Hf O P O O O P O O O O Yb O Yb", "tags": "000101100101110000010110110111000110101010011011010010101100001101010001111121112211212122222212221121112121221222111212111222212112112122122112111111111111", "positions_angstrom": [[5.747, 2.725, 7.521], [1.735, 3.892, 5.552], [0.318, 4.396, 7.699], [6.465, 2.786, 8.919], [6.294, 5.914, 7.381], [5.283, 3.796, 11.435], [1.724, 4.606, 10.194], [0.259, 4.372, 6.071], [9.318, 0.576, 5.291], [2.614, 9.554, 15.565], [5.131, 6.697, 5.285], [10.331, 8.796, 13.447], [0.442, 5.064, 9.222], [9.663, 9.634, 12.206], [8.843, 1.992, 5.951], [10.344, 5.91, 5.668], [7.461, 5.685, 8.483], [9.013, 8.357, 5.93], [1.593, 8.544, 7.655], [6.876, 10.348, 9.966], [6.5, 4.325, 5.33], [5.706, 9.259, 9.573], [8.193, 0.555, 17.138], [5.953, 2.95, 5.932], [1.482, 8.105, 9.19], [2.5, 6.842, 11.795], [3.918, 0.04, 8.517], [9.588, 4.785, 10.098], [10.205, 5.571, 13.367], [4.262, 8.982, 8.857], [9.634, 3.344, 5.461], [9.035, 6.769, 6.132], [1.346, 0.962, 8.323], [2.3, 5.16, 11.617], [5.353, 2.546, 12.439], [6.416, 5.857, 5.752], [0.426, 8.923, 10.081], [2.049, 9.017, 6.172], [7.006, 1.25, 9.097], [10.226, 0.905, 8.354], [7.526, 6.308, 9.987], [4.352, 7.884, 7.624], [3.193, 3.701, 6.28], [0.864, 6.621, 9.098], [8.201, 5.167, 10.996], [0.735, 9.336, 5.315], [3.014, 8.383, 9.745], [6.772, 4.482, 11.51], [9.304, 1.963, 7.52], [6.505, 1.414, 12.701], [8.743, 6.346, 7.705], [9.842, 10.011, 7.627], [1.103, 4.93, 12.717], [4.4, 3.028, 5.367], [8.217, 9.431, 9.981], [3.531, 5.275, 6.761], [5.264, 3.188, 9.931], [3.858, 4.601, 11.756], [7.236, 1.981, 5.616], [2.794, 10.474, 6.28], [9.833, 9.723, 6.027], [7.792, 6.409, 5.177], [9.679, 9.816, 10.592], [7.716, 1.972, 13.592], [3.943, 6.858, 6.388], [9.892, 0.82, 9.952], [7.516, 4.09, 8.8], [10.211, 7.188, 13.37], [2.828, 7.73, 5.574], [3.059, 2.506, 7.402], [2.815, 0.906, 7.632], [6.743, 0.484, 11.424], [3.91, 7.569, 17.078], [5.489, 5.604, 15.303], [2.328, 2.493, 19.204], [2.566, 6.922, 14.26], [0.531, 5.592, 22.392], [3.41, 1.602, 14.399], [9.311, 4.361, 16.62], [0.56, 1.874, 18.495], [2.282, 8.256, 21.288], [7.53, 5.593, 22.392], [5.291, 2.792, 15.675], [9.266, 2.525, 19.199], [7.532, 6.845, 20.809], [7.666, 5.687, 16.833], [9.28, 8.256, 21.291], [7.33, 8.367, 17.258], [7.529, 4.121, 21.005], [5.778, 3.005, 21.295], [0.53, 9.371, 21.005], [9.279, 4.445, 22.82], [7.532, 0.34, 22.398], [7.528, 1.594, 20.817], [5.837, 0.362, 13.724], [0.53, 0.339, 22.399], [5.785, 9.693, 22.82], [2.28, 4.443, 22.822], [3.678, 5.878, 15.639], [0.622, 7.776, 17.076], [7.533, 9.374, 21.001], [2.149, 5.493, 18.868], [5.501, 9.227, 17.686], [3.267, 2.12, 16.837], [5.775, 1.637, 22.771], [5.713, 7.948, 19.225], [2.279, 6.885, 22.76], [7.588, 6.833, 18.574], [5.78, 6.888, 22.762], [4.029, 5.592, 22.391], [3.938, 6.359, 18.786], [4.027, 4.119, 21.002], [9.278, 9.691, 22.823], [9.282, 1.635, 22.771], [0.588, 6.658, 18.764], [9.283, 7.989, 19.121], [4.056, 10.192, 14.431], [2.278, 1.633, 22.773], [7.497, 1.741, 18.607], [5.778, 4.447, 22.817], [4.096, 1.594, 18.676], [5.948, 5.553, 18.722], [5.971, 0.373, 18.711], [2.278, 3.002, 21.297], [0.53, 6.844, 20.807], [4.031, 6.845, 20.807], [2.283, 9.69, 22.818], [5.355, 10.209, 15.956], [9.283, 6.886, 22.764], [7.627, 3.069, 16.872], [2.299, 8.032, 19.183], [0.53, 1.592, 20.815], [9.598, 5.408, 18.319], [3.11, 3.973, 15.039], [9.278, 3.004, 21.296], [2.112, 9.136, 17.39], [4.027, 1.593, 20.815], [5.783, 8.256, 21.288], [0.194, 2.995, 16.964], [4.032, 0.34, 22.398], [4.035, 9.372, 21.004], [4.031, 4.876, 17.33], [6.047, 4.508, 16.962], [0.53, 4.119, 21.005], [3.729, 2.647, 15.473], [1.48, 8.881, 13.038], [3.887, 8.652, 13.012], [9.954, 4.994, 14.854], [2.61, 7.811, 13.024], [5.748, 2.865, 18.906], [8.903, 5.315, 12.43], [3.627, 10.218, 18.23], [0.608, 10.486, 17.813], [6.97, 1.285, 15.426], [9.826, 9.347, 14.85], [9.367, 9.228, 16.926]]}, "structure_after_r2SCAN": {"cell_angstrom": [10.5, 10.5, 28.0], "elements": "O O O Si O Si O Si O O O Si Si O Si O Si O O Si O O O Si Si O O O Si Si O Si O Si O Si O Si O Si O O Si O Si O O O O Si O O O O O O O O O O Si O Si O Si O O O O O Si O O O O O Hf O Hf Hf Hf Hf O O O O Hf O O Hf O O Hf O O Hf O O Hf O O O Hf O O O O Hf O Hf Hf O O O Hf O Hf O Hf O Hf O O Hf O O O O O O O O O O Hf Hf O Hf O Hf O O Hf O P O O O P O O O O Yb O Yb", "tags": "000101100101110000010110110111000110101010011011010010101100001101010001111121112211212122222212221121112121221222111212111222212112112122122112111111111111", "positions_angstrom": [[5.747, 2.725, 7.521], [1.735, 3.892, 5.552], [0.318, 4.396, 7.699], [6.508, 2.729, 8.904], [6.294, 5.914, 7.381], [5.31, 3.657, 11.46], [1.723, 4.453, 10.137], [0.259, 4.372, 6.071], [9.318, 0.576, 5.291], [2.843, 9.095, 15.551], [5.131, 6.697, 5.285], [10.408, 8.537, 13.434], [0.463, 5.026, 9.216], [9.767, 9.45, 12.218], [8.843, 1.992, 5.951], [10.344, 5.91, 5.668], [7.461, 5.685, 8.483], [9.013, 8.357, 5.93], [1.593, 8.544, 7.655], [6.93, 10.332, 9.945], [6.5, 4.325, 5.33], [5.733, 9.268, 9.561], [8.396, 0.102, 17.14], [5.953, 2.95, 5.932], [1.527, 8.063, 9.184], [2.491, 6.609, 11.749], [3.918, 0.04, 8.517], [9.598, 4.791, 10.077], [10.217, 5.309, 13.345], [4.283, 8.985, 8.859], [9.634, 3.344, 5.461], [9.035, 6.769, 6.132], [1.346, 0.962, 8.323], [2.296, 4.934, 11.583], [5.445, 2.485, 12.549], [6.416, 5.857, 5.752], [0.457, 8.869, 10.056], [2.049, 9.017, 6.172], [7.08, 1.193, 9.012], [10.226, 0.905, 8.354], [7.544, 6.292, 9.998], [4.352, 7.884, 7.624], [3.193, 3.701, 6.28], [0.957, 6.563, 9.101], [8.195, 5.105, 10.98], [0.735, 9.336, 5.315], [3.048, 8.365, 9.753], [6.743, 4.441, 11.452], [9.304, 1.963, 7.52], [6.562, 1.313, 12.744], [8.743, 6.346, 7.705], [9.842, 10.011, 7.627], [1.1, 4.674, 12.671], [4.4, 3.028, 5.367], [8.248, 9.38, 10.019], [3.531, 5.275, 6.761], [5.327, 2.992, 9.978], [3.845, 4.384, 11.74], [7.236, 1.981, 5.616], [2.794, 10.474, 6.28], [9.833, 9.723, 6.027], [7.792, 6.409, 5.177], [9.725, 9.744, 10.609], [7.797, 1.749, 13.671], [3.943, 6.858, 6.388], [9.917, 0.762, 9.964], [7.516, 4.09, 8.8], [10.246, 6.93, 13.331], [2.828, 7.73, 5.574], [3.059, 2.506, 7.402], [2.815, 0.906, 7.632], [6.823, 0.553, 11.366], [4.06, 7.089, 17.029], [5.577, 5.099, 15.252], [2.465, 1.986, 19.168], [2.697, 6.513, 14.207], [0.674, 5.058, 22.337], [3.508, 1.107, 14.414], [9.406, 3.914, 16.544], [0.707, 1.423, 18.422], [2.425, 7.722, 21.232], [7.673, 5.058, 22.337], [5.395, 2.271, 15.701], [9.419, 2.037, 19.162], [7.674, 6.31, 20.753], [7.76, 5.19, 16.781], [9.423, 7.721, 21.235], [7.494, 7.882, 17.24], [7.672, 3.586, 20.949], [5.92, 2.471, 21.239], [0.672, 8.837, 20.949], [9.422, 3.91, 22.764], [7.675, -0.194, 22.343], [7.671, 1.06, 20.761], [5.902, 0.148, 13.645], [0.673, -0.195, 22.343], [5.928, 9.159, 22.764], [2.423, 3.908, 22.767], [3.777, 5.393, 15.584], [0.771, 7.337, 17.031], [7.676, 8.839, 20.946], [2.264, 5.02, 18.79], [5.637, 8.718, 17.616], [3.362, 1.635, 16.838], [5.918, 1.102, 22.716], [5.854, 7.47, 19.169], [2.422, 6.35, 22.705], [7.726, 6.331, 18.512], [5.923, 6.353, 22.707], [4.172, 5.058, 22.335], [4.059, 5.88, 18.73], [4.17, 3.585, 20.947], [9.421, 9.157, 22.767], [9.425, 1.1, 22.716], [0.723, 6.197, 18.709], [9.426, 7.495, 19.083], [4.261, 9.741, 14.404], [2.421, 1.098, 22.718], [7.644, 1.28, 18.572], [5.921, 3.912, 22.761], [4.244, 1.094, 18.643], [6.068, 5.082, 18.656], [6.119, -0.083, 18.544], [2.421, 2.468, 21.242], [0.673, 6.31, 20.752], [4.174, 6.311, 20.752], [2.426, 9.156, 22.762], [5.645, 9.615, 15.825], [9.426, 6.351, 22.709], [7.736, 2.592, 16.853], [2.444, 7.54, 19.128], [0.673, 1.058, 20.76], [9.725, 4.972, 18.214], [3.233, 3.481, 15.027], [9.421, 2.47, 21.241], [2.275, 8.674, 17.352], [4.17, 1.059, 20.76], [5.926, 7.722, 21.233], [0.287, 2.558, 16.91], [4.175, -0.195, 22.342], [4.178, 8.838, 20.949], [4.145, 4.414, 17.275], [6.141, 4.024, 16.914], [0.673, 3.585, 20.95], [3.832, 2.153, 15.474], [1.575, 8.566, 13.1], [3.985, 8.272, 12.98], [10.017, 4.688, 14.824], [2.682, 7.479, 13.029], [5.875, 2.369, 18.913], [8.891, 5.082, 12.432], [3.802, 9.716, 18.181], [0.79, 10.034, 17.771], [7.151, 0.805, 15.415], [9.898, 9.049, 14.855], [9.52, 8.776, 16.936]]}, "run_times": ["melt and quench of 2 cells with the learned potential PET-MAD, 64 runs (156 atoms): 1,892 to 5,159 s each on 4 vCPUs (AMD EPYC, Intel Xeon).", "r²SCAN relaxation in VASP, 128 runs (156 atoms): 728 to 9,802 s each on 16 vCPUs (AMD EPYC, Intel Xeon).", "HSE06 single point in VASP, 4 runs (156 atoms): 1,035 to 1,265 s each on 16 vCPUs (AMD EPYC, Intel Xeon)."]}